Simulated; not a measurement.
{"formula": "Sc5As4S", "space_group": "Immm", "property": "plasma frequency and Fermi velocity", "method": {"name": "r²SCAN", "program": "The DFT code and BoltzTraP2 26.3.1", "known_error": "In our tests on 28 metals, its plasma frequencies missed the measured ones by 13% in the median and were mostly too high, most of all in the magnets Fe and FeSn, at 1.7 and 2.6 times the measured."}, "notes": ["BoltzTraP2 interpolated the bands from 1296 irreducible k-points. The sums over the Fermi surface are at 300 K, without spin–orbit coupling. The plasma frequency is Drude's, unscreened. All electrons are taken to have one mean free path λ, which isn't calculated. Correlations that make electrons heavier are left out."], "structure": {"cell": {"a": 3.839, "b": 5.425, "c": 19.173}, "sites": [["Sc", "2a", 0, 0, 0], ["Sc", "4i", 0, 0, 0.2001], ["Sc", "4i", 0, 0, 0.3998], ["As", "4j", 0.5, 0, 0.0989], ["As", "4j", 0.5, 0, 0.3014], ["S", "2d", 0.5, 0, 0.5]], "relaxed_in": "r²SCAN", "starting_structure": "a calculated one from the Alexandria database"}, "values": {"plasma_frequency_eV": 3.45, "rms_fermi_velocity_1e5_m_per_s": 6.62, "resistivity_times_mean_free_path_1e-16_ohm_m2": 28.0, "lowest_plasma_frequency_eV": 3.32, "highest_plasma_frequency_eV": 3.63, "resistivity_times_mean_free_path_along_best_axis_1e-16_ohm_m2": 25.7, "resistivity_times_mean_free_path_along_worst_axis_1e-16_ohm_m2": 30.0}, "ground_state": {"method": "r²SCAN", "program": "dft", "energy_above_hull_meV_per_atom": 3, "magnetic_order": "none"}, "notes_on_the_results": {"notes": ["The plasma frequency is 3.63 eV along b, 3.39 along a and 3.32 along c, with a root mean square of 3.45.", "The resistivity times λ is 25.7 × 10⁻¹⁶ Ω m² along b, 28.7 along a and 30.0 along c, with a harmonic mean of 28.0."]}, "run_times": {"this_property": ["r²SCAN single point with band energies, 7 runs (10 atoms, 200 k-points): from 8 s (bands at 76 k-points) to 34 s (bands at 1,296 k-points) on 16 vCPUs (AMD EPYC), summing to 1.9 min.", "BoltzTraP2, band interpolation and Boltzmann transport, 4 runs (10 atoms, 7 bands): from 4 s (197 irreducible k-points) to 11 s (1,296 irreducible k-points) on 4 vCPUs (AMD EPYC), summing to 24 s.", "Together these used 33 vCPU-minutes."]}}